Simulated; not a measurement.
{"formula": "LaY14Mg", "space_group": "Amm2", "property": "electric field gradients and quadrupole couplings", "method": {"name": "r²SCAN", "program": "dft", "known_error": "In our tests on 74 crystals, none a known magnet or with a U, 83 quadrupole couplings lay typically 10% from the measured ones, but small ones can be far off, and in four salts with nearly degenerate d orbitals Fe's Mössbauer splittings were mostly 1.6 to 3 times too large."}, "notes": ["The gradients are for atoms at rest. Vzz is the tensor's principal value of largest size. A coupling is the size of eQVzz/h, for the isotope's tabulated quadrupole moment Q (Stone, IAEA, INDC(NDS)-0833, 2021). A site's number counts its element's sites in the structure's order.", "The gradients are those of the magnetic state, whose order, uneven filling of the orbitals or slight distortion can give a site a gradient or an asymmetry that the structure's symmetry forbids. Where it makes a site's atoms differ, the largest is given. An NQR line leaves out the hyperfine field of that order, which would split it."], "caution": "Some of these results are doubtful; see the notes after them.", "structure": {"cell": {"a": 11.196, "b": 8.468, "c": 11.179}, "sites": [["La", "2a", 0, 0, 0], ["Y", "2b", 0.5, 0, -0.0003], ["Y", "2b", 0.5, 0, 0.5584], ["Y", "4c", 0.2505, 0, 0.2092], ["Y", "4c", 0.2561, 0, 0.7712], ["Y", "4d", 0, 0.2244, 0.2638], ["Y", "4e", 0.5, 0.2101, 0.2791], ["Y", "8f", 0.2452, 0.2094, 0.4913], ["Mg", "2a", 0, 0, 0.53]], "relaxed_in": "r²SCAN", "starting_structure": "a calculated one from the Alexandria database"}, "values": {"sites": {"La": {"Vzz_1e21_V_per_m2": -5.56, "asymmetry": 0.5, "Vzz_axis": "along a", "isotope": "139La", "quadrupole_coupling_size_MHz": 27.7, "highest_NQR_line_MHz": 5.78}, "Y1": {"Vzz_1e21_V_per_m2": -1.68, "asymmetry": 0.92}, "Y2": {"Vzz_1e21_V_per_m2": -0.9, "asymmetry": 0.43}, "Y3": {"Vzz_1e21_V_per_m2": 2.19, "asymmetry": 0.59}, "Y4": {"Vzz_1e21_V_per_m2": -2.36, "asymmetry": 0.74}, "Y5": {"Vzz_1e21_V_per_m2": 4.19, "asymmetry": 0.48}, "Y6": {"Vzz_1e21_V_per_m2": -1.7, "asymmetry": 0.25}, "Y7": {"Vzz_1e21_V_per_m2": 2.95, "asymmetry": 0.26}, "Mg": {"Vzz_1e21_V_per_m2": -0.41, "asymmetry": 0.5, "isotope": "25Mg", "quadrupole_coupling_size_MHz": 1.99, "highest_NQR_line_MHz": 0.57}}}, "ground_state": {"method": "r²SCAN", "program": "dft", "energy_above_hull_meV_per_atom": 78, "magnetic_order": "antiferromagnetic"}, "notes_on_the_results": {"notes": ["At Y1, Y2, Y3, Y4, Y5, Y6, Y7 and Mg, a coarser mesh of k-points may change the gradient by up to a quarter, or by 0.04 × 10²¹ V/m² where it is small.", "Where the asymmetry is near 1, Vzz's sign and axis say little.", "The remaining notes are on the crystal's structure and ground state.", "Started from a learned potential's guess instead, DFT relaxes the crystal into another form, with space group Amm2 and 33.17 Å³ per atom, which is 54 meV per atom lower, and which the energy above the hull doesn't count.", "DFT often gives a metal weak moments that the real one lacks, so this one's may not be real."]}, "run_times": {"this_property": ["r²SCAN single point with electric field gradients, 2 runs (32 atoms, spin-polarised): 5.9 min (48 k-points) and 15 min (96 k-points) on 16 vCPUs (AMD EPYC)."]}}